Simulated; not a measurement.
{"material": "amorphous Si₃₉B₃₂N₂₉ at 2.064 g/cm³", "family": "covalent amorphous films", "design": {"base": "B", "second": "Si", "second_percent": 39, "third": "N", "third_percent": 29, "fourth": null, "fourth_percent": 0, "packing": 76}, "nominal_atomic_percent": {"B": 32.0, "N": 29.0, "Si": 39.0}, "method": "One cell of this glass, which learned potentials quenched from the melt and DFT then relaxed. One cell's values scatter about the glass's. Springs hindered gas molecules from forming while it was hot, and where there is Si they also hinder any O from bonding to C or H. The density is an input. So fast a quench leaves far more dangling bonds than a real film has, and the composition may really crystallise or unmix. VASP then calculated the cells in r²SCAN+rVV10 at one k-point, without spin. A cell counts as relaxed if no force is over 0.15 eV/Å. A learned potential proposes how the ions follow a strain or a field, and directions in which it slides are pinned. That can leave one cell's modulus a fifth too high. The moduli are Voigt's averages, an upper bound. Neighbours are counted within 0.4 Å of the sum of their covalent radii but not across four-membered rings, and their means are over the atoms other than hydrogen. The mean bond length averages each kind of bond's median, and leaves out bonds to hydrogen. The formation energy is from the elements' crystals and molecules, whose runs had their own cutoff and k-meshes, with no correction. The electrons' responses are plain r²SCAN's. The spectrum is of independent electrons on a finer mesh, with the empty bands raised by HSE06's shift. The index is at 633 nm, from ε∞ in a finite field, with that spectrum's dispersion. A defect's absorption can pull a cell's index below √ε∞.", "check_against_measurements": {"summary": "Against measurements on deposited films, at their measured densities, this method's mean error, and its root-mean-square error in a change, were: Young's modulus 15% high and 31% (9 cases, and 4 with no value); index 31% high and 76% (10 cases, and 7 with no value); dielectric constant κ 4% low and 23% (13 cases, and 1 with no value). Over amorphous materials of all sorts, they were 1% high and 2% for 50 bond lengths, and 1% high and 13% for 53 coordination numbers. The index did no better than predicting no change. No formation energy or thermal conductivity was compared.", "properties": {"Young's modulus": {"bar": "missed, with an error in a change of 31%, against a bar of 22% and 143% for predicting no change", "least_change_taken_as_resolved": "37%"}, "dielectric constant κ": {"bar": "missed, with an error in a change of 23%, against a bar of 15% and 40% for predicting no change", "least_change_taken_as_resolved": "27%"}, "mean bond length": {"bar": "missed, with an error in a change of 2.7% among films, against a bar of 2% and 22% for predicting no change", "least_change_taken_as_resolved": "4%"}, "mean coordination number": {"bar": "missed, with an error in a change of 13% (15% among films), against a bar of 10% and 69% for predicting no change", "least_change_taken_as_resolved": "17%"}}, "failed": {"refractive index": "an error in a change of 76%, against a bar of 3.5% and 18% for predicting no change"}}, "caution": "Some of these results are doubtful; see the notes after them.", "atoms_in_the_cell": {"B": 31, "N": 29, "Si": 38}, "density_g_per_cm3": 2.064, "youngs_modulus_gpa": 118.689, "mean_coordination": 3.51, "mean_bond_length_angstrom": 1.879, "formation_energy_ev_per_atom": -0.289, "pressure_gpa": -4.19, "bulk_modulus_gpa": 75.646, "shear_modulus_gpa": 47.916, "hse06_gap_between_levels_at_gamma_ev": 0.428, "failures": ["It gave no response to a field. Its Born charges missed their sum rule by over 0.1 e an atom, as a stalled run's can, and it is left out."], "structure_from_the_learned_potential": {"cubic_cell_side_angstrom": 11.332, "positions_angstrom": {"B": [[7.129, 4.548, 2.916], [9.394, 2.595, 5.251], [7.309, 4.0, 1.345], [1.407, 7.981, 6.944], [2.856, 5.311, 1.44], [5.924, 10.977, 2.766], [6.339, 5.578, 6.997], [9.136, 9.064, 5.772], [1.187, 8.936, 9.193], [3.099, 8.893, 2.366], [8.585, 10.265, 7.869], [2.209, 11.1, 3.079], [8.635, 10.823, 9.472], [0.246, 9.598, 6.65], [2.337, 6.66, 8.774], [0.953, 1.302, 1.484], [7.535, 8.92, 7.498], [8.025, 0.579, 7.189], [6.775, 7.71, 8.487], [1.58, 10.23, 0.827], [9.001, 7.843, 3.568], [1.647, 2.488, 6.455], [4.972, 8.525, 10.328], [6.736, 6.96, 10.97], [2.777, 5.08, 9.332], [10.489, 11.263, 6.333], [6.529, 9.649, 10.045], [4.656, 0.001, 9.775], [1.153, 2.337, 8.064], [9.389, 1.185, 6.291], [4.239, 0.23, 7.292]], "N": [[1.88, 7.746, 9.692], [2.028, 0.841, 4.011], [3.936, 7.704, 2.547], [0.546, 10.991, 6.177], [6.523, 7.028, 1.065], [5.521, 11.239, 4.048], [6.28, 10.758, 1.555], [3.073, 9.942, 3.394], [3.73, 0.343, 8.663], [3.53, 11.038, 6.093], [4.193, 7.677, 11.142], [0.89, 8.957, 7.833], [7.773, 8.667, 6.096], [9.86, 9.908, 6.733], [1.943, 6.2, 0.746], [5.075, 8.545, 4.945], [4.3, 5.284, 1.316], [7.496, 10.631, 10.355], [1.533, 11.259, 1.8], [6.418, 6.137, 5.687], [9.75, 8.452, 4.61], [5.111, 9.893, 9.892], [6.666, 6.298, 8.239], [5.275, 0.919, 10.709], [6.508, 8.104, 10.005], [2.278, 8.998, 1.133], [7.589, 7.604, 3.589], [2.25, 6.887, 7.328], [0.79, 8.426, 5.715]], "Si": [[4.581, 4.147, 9.531], [5.366, 3.656, 7.337], [9.921, 7.027, 1.926], [6.114, 1.294, 6.976], [7.962, 2.746, 3.71], [2.711, 5.966, 5.866], [8.601, 2.805, 7.166], [0.803, 5.432, 4.669], [4.46, 2.439, 11.16], [11.245, 7.612, 4.541], [6.69, 7.799, 5.085], [10.497, 1.865, 0.587], [4.237, 7.124, 4.193], [4.82, 6.931, 1.263], [3.292, 3.666, 6.089], [4.292, 10.147, 4.719], [10.243, 0.507, 10.012], [1.956, 0.624, 5.739], [1.757, 4.346, 2.841], [10.696, 4.05, 11.036], [1.086, 2.147, 3.291], [7.676, 6.41, 2.254], [6.611, 5.331, 9.767], [2.133, 2.189, 11.33], [4.491, 3.312, 4.057], [10.527, 1.816, 8.109], [0.027, 3.173, 5.17], [5.767, 5.284, 4.249], [2.448, 7.683, 11.318], [6.025, 1.56, 4.628], [0.833, 10.544, 10.314], [1.299, 3.677, 9.632], [5.207, 3.818, 1.716], [6.752, 0.364, 0.249], [8.27, 4.116, 10.964], [2.115, 0.913, 9.202], [0.319, 5.546, 1.296], [8.195, 2.037, 1.208]]}}, "structure_relaxed_by_dft": {"cubic_cell_side_angstrom": 11.332, "positions_angstrom": {"B": [[7.242, 4.527, 3.015], [9.439, 2.37, 5.061], [7.171, 3.998, 1.428], [1.472, 8.042, 6.971], [2.764, 5.275, 1.429], [5.925, 10.932, 2.754], [6.406, 5.551, 7.023], [9.171, 9.089, 5.776], [1.217, 8.994, 9.204], [3.058, 8.897, 2.387], [8.591, 10.253, 7.878], [2.189, 11.113, 3.101], [8.652, 10.752, 9.503], [0.305, 9.667, 6.643], [2.299, 6.659, 8.783], [0.874, 1.284, 1.543], [7.539, 8.928, 7.504], [8.008, 0.454, 7.225], [6.787, 7.679, 8.51], [1.511, 10.222, 0.868], [9.017, 7.816, 3.565], [1.741, 2.538, 6.447], [4.936, 8.489, 10.349], [6.677, 6.906, 10.974], [2.707, 5.077, 9.332], [10.521, 0.006, 6.374], [6.499, 9.593, 10.052], [4.648, 11.258, 9.767], [1.274, 2.311, 8.071], [9.324, 1.265, 6.421], [4.289, 0.244, 7.251]], "N": [[1.841, 7.766, 9.7], [2.042, 0.883, 4.013], [3.891, 7.698, 2.569], [0.573, 11.059, 6.169], [6.438, 6.989, 1.071], [5.548, 11.239, 4.039], [6.242, 10.67, 1.537], [3.064, 9.958, 3.404], [3.75, 0.291, 8.641], [3.546, 11.062, 6.072], [4.134, 7.649, 11.151], [0.947, 9.036, 7.844], [7.813, 8.673, 6.1], [9.89, 9.964, 6.721], [1.865, 6.2, 0.764], [5.092, 8.565, 4.935], [4.205, 5.255, 1.32], [7.48, 10.568, 10.347], [1.463, 11.237, 1.846], [6.446, 6.153, 5.725], [9.783, 8.451, 4.604], [5.075, 9.843, 9.91], [6.718, 6.25, 8.276], [5.251, 0.867, 10.693], [6.479, 8.059, 10.009], [2.21, 8.987, 1.168], [7.588, 7.622, 3.595], [2.298, 6.928, 7.334], [0.831, 8.481, 5.74]], "Si": [[4.519, 4.131, 9.491], [5.405, 3.627, 7.318], [9.79, 7.008, 1.815], [6.137, 1.282, 6.985], [7.986, 2.648, 3.595], [2.748, 6.015, 5.854], [9.392, 3.427, 6.771], [0.827, 5.474, 4.676], [4.391, 2.371, 11.058], [11.272, 7.625, 4.643], [6.711, 7.827, 5.102], [10.472, 1.847, 0.576], [4.248, 7.152, 4.208], [4.737, 6.902, 1.274], [3.373, 3.716, 6.046], [4.297, 10.167, 4.706], [10.213, 0.552, 9.989], [1.999, 0.662, 5.737], [1.617, 4.353, 2.823], [10.612, 4.048, 11.05], [1.058, 2.177, 3.32], [7.597, 6.434, 2.262], [6.569, 5.283, 9.808], [2.055, 2.214, 0.074], [4.608, 3.296, 4.017], [10.641, 1.782, 8.015], [0.077, 3.269, 5.301], [5.829, 5.321, 4.286], [2.39, 7.684, 0.002], [6.074, 1.546, 4.63], [0.834, 10.61, 10.336], [1.241, 3.665, 9.672], [5.082, 3.748, 1.63], [6.721, 0.294, 0.236], [8.181, 4.016, 11.04], [2.19, 0.93, 9.171], [0.233, 5.525, 1.277], [8.143, 1.966, 1.117]]}}, "notes_on_the_results": {"known_limit": "A later test found that the cells of amorphous Si₃₉B₃₂N₂₉ at 2.064 g/cm³ (a packing of 76) have partly unmixed. On average, Si is 66% of the atoms in a cell's richer half and 18% in the other, where a random mix would give about 47% and 31%. The means over the cells may therefore depend on their size, and needn't be a uniform film's. "}, "run_times": ["melt and quenches on learned NEPs in LAMMPS, and an anneal on PET-MAD-S 1.6, 6 runs (98 to 102 atoms): 3,045 to 7,547 s each on 4 vCPUs (AMD EPYC, Intel Xeon).", "r²SCAN+rVV10 relaxation in VASP, 4 runs (98 to 102 atoms): 478 to 817 s each on 16 vCPUs (AMD EPYC, Intel Xeon).", "r²SCAN response to a field in VASP, 2 runs (98 atoms): 759 to 1,414 s each on 16 vCPUs (AMD EPYC, Intel Xeon).", "r²SCAN response to a field in VASP (again, by damped steps, as the Born charges had missed their sum rule) (98 atoms): 3,736 s on 16 vCPUs (Intel Xeon).", "r²SCAN+rVV10 force constants in VASP (98 atoms): 773 s on 16 vCPUs (AMD EPYC).", "r²SCAN+rVV10 elastic constants in VASP, 4 runs (98 to 102 atoms): 794 to 1,336 s each on 16 vCPUs (AMD EPYC, Intel Xeon).", "HSE06 levels in VASP, 3 runs (98 to 102 atoms): 139 to 379 s each on 16 vCPUs (AMD EPYC, Intel Xeon).", "r²SCAN optical spectrum in VASP, 3 runs (98 to 102 atoms): 534 to 860 s each on 16 vCPUs (AMD EPYC).", "r²SCAN response to a field in VASP (again, by damped steps, as the Born charges had missed their sum rule), with no result: 7,665 s on 16 vCPUs (AMD EPYC).", "r²SCAN response to a field in VASP, with no result: 4,069 s on 16 vCPUs (Intel Xeon)."]}